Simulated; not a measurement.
{"formula": "Cu2S", "space_group": "Pnma", "property": "Bader charges", "method": {"name": "r²SCAN, with Bader's analysis of the density", "program": "our DFT code", "known_error": "In our tests on over 100 crystals, our DFT code's and VASP's mean charges of an element differed by 0.01 e in the median, and by about 0.3 e at most, in perchlorates, where our DFT code's match a calculation with all the electrons."}, "notes": ["A Bader charge is not an oxidation state: in a salt it's usually smaller, and in an alloy it also counts how the atoms share the space.", "Our own script averages the atoms' charges, and gives any maximum of the density on a bond between two like atoms of a non-metal or metalloid to those atoms.", "The remaining notes are on the crystal's structure and ground state.", "r²SCAN puts Cu's and Ag's filled d levels too high, so such a compound's gap is typically 0.6 to 1.1 eV too narrow, and can close."], "caution": "The crystal's structure or ground state is in some doubt; see the notes after the results.", "structure": {"cell": {"a": 7.032, "b": 3.992, "c": 6.472}, "sites": [["Cu", "4c", 0.0327, 0.25, 0.137], ["Cu", "4c", 0.2146, 0.25, 0.7759], ["S", "4c", 0.2221, 0.25, 0.42]], "relaxed_in": "r²SCAN", "starting_structure": "a calculated one from the Open Quantum Materials Database"}, "values": {"mean_charges_e": {"Cu": 0.41, "S": -0.82}, "mean_basin_volumes_Å3": {"Cu": 12.9, "S": 19.7}}, "ground_state": {"method": "r²SCAN", "program": "our DFT code", "energy_above_hull_meV_per_atom": 31, "magnetic_order": "none"}, "notes_on_the_results": {"notes": ["The remaining notes are on the crystal's structure and ground state.", "Another structure of this formula, one from the Materials Project in space group P2_1/c, lies 12 meV per atom below the crystal.", "Another structure of this formula, one from the Materials Project in space group P4_32_12, lies 6 meV per atom below the crystal."]}, "run_times": {"this_property": ["Our DFT code, r²SCAN single point with Bader charges (12 atoms, 224 k-points): 34 s on 4 vCPUs (Intel Xeon)."]}}